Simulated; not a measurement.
{"formula": "CaAlSi2", "space_group": "P-3m1", "property": "optical response and colour of a metal", "method": {"name": "r²SCAN", "program": "dft", "known_error": "In our tests on 21 metals, its reflectance near 633 nm missed the measured one by 4 percentage points in the median, but by 19 to 28 in copper, TiN and AuAl₂, and in an earlier test by 38 in VN."}, "notes": ["The spectrum is that of independent particles, without local fields or spin–orbit coupling. The free electrons' damping isn't calculated, but taken as 0.1 eV. The transitions between bands are smeared by 0.1 eV, and their lifetimes, which would smooth peaks and dips, are left out.", "A reflectance is a flat surface's at normal incidence, and the colour is that of its mirror reflection in daylight. They and ε are means over polarisations. The film is free-standing and has that mean ε, and the sunlight is AM1.5G. The sphere is far smaller than the wavelength, and a value for a range is a mean over photon energy.", "The lowest plasmon is taken as the first energy at which ε₁ rises through zero with an ε₂ under 2, or under 5 if that zero is sharp. The strongest peak of energy loss can lie far higher. Over 8 eV ε₁ often grazes zero, so the plasmon can be many eV wide, and another zero could have counted. Its energy hasn't been tested against measurement."], "structure": {"cell": {"a": 4.055, "c": 11.838}, "sites": [["Ca", "2c", 0, 0, 0.1983], ["Al", "2d", "1/3", "2/3", 0.4235], ["Si", "2d", "1/3", "2/3", 0.0315], ["Si", "2d", "1/3", "2/3", 0.6421]], "relaxed_in": "r²SCAN", "starting_structure": "a calculated one, made by putting other elements into a structure from the Materials Project or the Crystallography Open Database and relaxing it with the learned potential PET-OMat"}, "values": {"unscreened_plasma_energy_of_free_electrons_eV": 2.64, "least_unscreened_plasma_energy_over_polarisations_eV": 1.54, "polarisation_of_plasmon_and_onset": "across c", "lowest_plasmon_eV": 14.67, "interband_onset_eV": 0.43, "reflectance_percent": {"450 nm": 46, "550 nm": 42, "633 nm": 42, "650 nm": 41}, "permittivity_at_633_nm": {"ε1": 15, "ε2": 12}, "interband_ε2": {"0.5 eV": 1.3, "0.75 eV": 5.1, "1 eV": 7.5, "1.25 eV": 8.7, "1.5 eV": 7.3, "2 eV": 11, "3 eV": 18, "5 eV": 9.1}, "colour_CIELAB": {"L*": 71, "a*": -1, "b*": -4, "C*": 4}, "sunlight_absorbed_by_an_opaque_piece_percent": 59, "daylight_through_a_10_nm_film_percent": 31, "width_of_hyperbolic_range_eV": 0.21, "absorption_of_a_small_sphere_in_water_um2_per_um3": {"400 to 700 nm": 6.5, "700 to 1350 nm": 3.5}, "mean_interband_ε2_from_800_to_2500_nm": 6.3}, "ground_state": {"method": "r²SCAN", "program": "dft", "energy_above_hull_meV_per_atom": 25, "magnetic_order": "none"}, "notes_on_the_results": {"notes": ["The free electrons' plasma energy is 2.64 eV (3.1 across c and 1.5 along c). The plasmon is given for light polarised across c, where the crystal conducts best. That polarisation's ε₁ first rises through zero at 0.68 eV, but with an ε₂ of 5.3 that is too damped to count as a plasmon. The lowest zero that is sharp, or has little loss, is the plasmon at 14.67 eV.", "Up to 8 eV, the mean ε₂ of the transitions between bands has a local peak of 31 at 3.2 eV. For light polarised across c, the ε₂ of the transitions between bands first reaches 1 at 0.43 eV. A clear window, in which it stays under 1 just above the plasmon, is looked for only where the plasmon lies under 5 eV.", "At 633 nm, depending on the polarisation, it reflects 39% across c and 48% along c, a contrast of 9 points.", "Between 0.5 and 5 eV, a small sphere of it in water absorbs with its most prominent peak at 0.64 eV, where its cross-section for each volume is 8.2 μm² per μm³ and ε is −2.4 + 5.6i for the polarisation that absorbs most. By 5 eV that cross-section has risen further, to 44. The sphere's plasmon needs ε₁ near −3.5 and a small ε₂.", "From 0.38 eV to 0.59 eV the crystal is hyperbolic: ε₁ is negative for one polarisation and positive for another, and in both larger in size than ε₂. The loss matters least at 0.43 eV, where ε is −29 + 12i across c and 9.1 + 3.6i along c. Its lower end is set by the positive ε₁, and just beyond it ε is 4.5 + 5.0i along c. Its upper end is set by the negative ε₁, and just beyond it ε is −5.6 + 6.0i across c."]}, "run_times": {"this_property": ["r²SCAN single point with independent-particle optics (8 atoms, 432 k-points, 81 bands, k·p interpolation between the k-points): 43 s on 4 vCPUs (AMD EPYC)."]}}